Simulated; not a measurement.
{"formula": "Sr3La2YTe6", "space_group": "C2/m", "property": "Bader charges", "method": {"name": "r²SCAN+rVV10, with Bader's analysis of the density", "program": "our DFT code", "known_error": "In our tests on over 100 crystals, our DFT code's and VASP's mean charges of an element differed by 0.01 e in the median, and by about 0.3 e at most, in perchlorates, where our DFT code's match a calculation with all the electrons."}, "notes": ["A Bader charge is not an oxidation state: in a salt it's usually smaller, and in an alloy it also counts how the atoms share the space.", "Our own script averages the atoms' charges, and gives any maximum of the density on a bond between two like atoms of a non-metal or metalloid to those atoms.", "Electrons between the atoms, as in an electride, count as an atom's unless the density has a maximum there.", "The values leave out spin–orbit coupling."], "structure": {"cell": {"a": 20.083, "b": 4.556, "c": 9.244, "beta": 104.49}, "sites": [["Sr", "2a", 0, 0, 0], ["Sr", "4i", 0.3311, 0, 0.665], ["La", "4i", 0.3327, 0, 0.1641], ["Y", "2c", 0, 0, 0.5], ["Te", "4i", 0.1607, 0, 0.5826], ["Te", "4i", 0.1664, 0, 0.0836], ["Te", "4i", 0.5002, 0, 0.2647]], "relaxed_in": "r²SCAN+rVV10", "starting_structure": "a calculated one from the Alexandria database"}, "values": {"mean_charges_e": {"Sr": 1.41, "La": 1.53, "Y": 1.75, "Te": -1.51}, "mean_basin_volumes_Å3": {"Sr": 20.2, "La": 24.9, "Y": 17.9, "Te": 46.8}}, "ground_state": {"method": "r²SCAN+rVV10", "program": "our DFT code", "energy_above_hull_meV_per_atom": 44, "magnetic_order": "none"}, "run_times": {"this_property": ["Our DFT code, r²SCAN+rVV10 single point with Bader charges (12 atoms, 240 k-points): 32 s on 16 vCPUs (Intel Xeon)."]}}